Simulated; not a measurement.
{"formula": "SrAgGaF6", "space_group": "P-31c", "property": "lattice thermal conductivity", "of": {"temperature_K": 300}, "method": {"name": "harmonic phonons by finite displacements in r²SCAN", "program": "Our DFT code for the forces and phonopy 4.13 for the interpolation, with our own scripts for the force constants and sums", "known_error": "In our tests of r²SCAN, 11 of 136 crystals with a measured structure had an imaginary mode, and in 7 crystals whose lowest mode was at 20i to 73i cm⁻¹, VASP's lay within 9 cm⁻¹ of it."}, "notes": ["The remaining notes are on the crystal's structure and ground state.", "r²SCAN puts Cu's and Ag's filled d levels too high, so such a compound's gap is typically 1 to 2 eV too narrow, and can close."], "caution": "Some of these results are doubtful; see the notes after them.", "values": {"conductivity_W_per_m_K": null}, "structure": {"cell": {"a": 5.975, "c": 8.471}, "sites": [["Ag", "2b", 0, 0, 0], ["Sr", "2c", "1/3", "2/3", 0.25], ["Ga", "2d", "2/3", "1/3", 0.25], ["F", "12i", 0.0683, 0.4009, 0.6272]], "relaxed_in": "r²SCAN", "starting_structure": "a calculated one from the Alexandria database"}, "ground_state": {"method": "r²SCAN", "program": "our DFT code", "energy_above_hull_meV_per_atom": 68, "magnetic_order": "none"}, "notes_on_the_results": {"notes": ["No conductivity was calculated, since the Boltzmann equation needs every phonon to be real.", "There are imaginary modes at 3 of the 4 wavevectors that were calculated. The lowest calculated mode is 51i cm⁻¹ at M. It has 72% of its kinetic energy on Sr and 18% on F, and moves the atoms mostly along c. Sr moves furthest. So the crystal would distort at 0 K, unless zero-point motion prevents it. Heat can make such a structure stable, which harmonic phonons can't show."]}, "run_times": {"this_property": ["Our DFT code, r²SCAN single point (18 atoms, 96 k-points): 28 s on 4 vCPUs (Intel Xeon).", "Our DFT code, r²SCAN single point, 47 runs: from 6 s (18 atoms, 96 k-points) to 73 s (36 atoms, 48 k-points) on 16 vCPUs, summing to 27 min.", "Our DFT code, r²SCAN DFPT permittivity and Born charges with their ground state (18 atoms, 48 k-points, further k-points of its own for the field's response): 14 s on 16 vCPUs (AMD EPYC).", "phonopy, phonon spectrum and thermal properties from given force constants (18 atoms): 6 s on 4 vCPUs (AMD EPYC).", "phonopy, phonon density of states from given force constants (18 atoms): 3 s on 4 vCPUs (AMD EPYC).", "Together these used 7.3 vCPU-hours."]}}